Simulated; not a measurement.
{"formula": "Li2Co(CO3)2·4H2O", "space_group": "C2/c", "property": "relaxed structure and formation energy", "method": {"name": "r²SCAN+U+rVV10 (U = 2.3 eV on Co)", "program": "dft", "known_error": "On molecular and organic crystals with hydrogen in our tests, none with a Hubbard U, it put 14 formation energies 0.1 eV per atom below their measured enthalpies, and made volumes 5% too small, on average. Its competing phases and elements may have used any of our builds. Put on one zero, their energies agreed within 0.13 meV per atom in nine of ten, but about one magnetic run in fifty ended in another state."}, "notes": ["The hull is built from a list of measured and predicted phases of these elements, in the same method. Most of those were relaxed by a learned potential and then loosely by DFT, which in a few left the potential's cell as it was.", "The energies of the metals with a U, and of O₂, F₂ and Cl₂, each have a shift that is fitted to measured formation enthalpies.", "The formation energy leaves out zero-point energy, which matters with so much hydrogen.", "A label such as H1 counts that element's sites, in the structure's order.", "The formation energy is relative to bcc Li, Co's fitted energy, H₂ molecules, graphite and O₂'s fitted energy.", "Its gap is called direct or indirect in the zone of the magnetic cell, which is twice as large as the crystal's primitive cell and folds its bands.", "In our tests on oxides, the gap in r²SCAN with a U missed measured ones by 0.5 eV on average, and was about as often too wide as too narrow.", "r²SCAN+U+rVV10 can choose the wrong magnetic order, or give one to a crystal that really has none."], "caution": "Some of these results are doubtful; see the notes after them.", "structure": {"cell": {"a": 8.457, "b": 6.553, "c": 14.097, "beta": 103.74}, "sites": [["Li", "8f", 0.0752, 0.1722, 0.4568], ["Co", "4e", 0, 0.447, 0.25], ["H", "8f", 0.0588, 0.1848, 0.8874], ["H", "8f", 0.1267, 0.1661, 0.6319], ["H", "8f", 0.1603, 0.4693, 0.0509], ["H", "8f", 0.1938, 0.4597, 0.9459], ["C", "8f", 0.2146, 0.2332, 0.2021], ["O", "8f", 0.0257, 0.1165, 0.5876], ["O", "8f", 0.0991, 0.3271, 0.1401], ["O", "8f", 0.1668, 0.3478, 0.8273], ["O", "8f", 0.2, 0.451, 0.5022], ["O", "8f", 0.2055, 0.229, 0.2908]], "relaxed_in": "r²SCAN+U+rVV10 (U = 2.3 eV on Co)", "before_relaxation": {"source": "a calculated one from the Materials Project", "space_group": "C2/c", "cell": {"a": 8.548, "b": 6.948, "c": 13.896, "beta": 99.81}, "sites": [["Li", "8f", 0.0812, 0.168, 0.4423], ["Co", "4e", 0, 0.4551, 0.25], ["H", "8f", 0.0552, 0.1875, 0.8798], ["H", "8f", 0.1248, 0.1536, 0.6261], ["H", "8f", 0.1569, 0.4653, 0.0475], ["H", "8f", 0.1949, 0.4628, 0.9404], ["C", "8f", 0.2205, 0.2376, 0.2116], ["O", "8f", 0.0209, 0.1104, 0.5896], ["O", "8f", 0.1132, 0.3263, 0.1478], ["O", "8f", 0.1618, 0.3469, 0.8185], ["O", "8f", 0.1931, 0.4523, 0.4973], ["O", "8f", 0.2035, 0.2438, 0.3019]]}}, "values": {"formation_energy_eV_per_atom": -1.427, "energy_above_hull_meV_per_atom": 9, "band_gap_eV": 3.93, "gap_is_direct": true, "least_direct_gap_eV": 3.93, "density_g_per_cm3": 2.32, "volume_Å3_per_atom": 8.25, "magnetic_order": "antiferromagnetic", "kind_of_order_is_decided_in_this_method": true, "net_moment_μB_per_formula_unit": 0.0, "dimensions_of_bonding": 3, "is_polar": false, "nearest_neighbours_Å": {"H–O": 0.98, "C–O": 1.27, "Li–O": 2.02, "Co–O": 2.06}, "neighbours": {"Li": "6 O (5 at 2.02 to 2.13 and 1 at 2.84 Å) [LiO₆ octahedron, uneven bonds, angles 75 to 116°]", "Co": "6 O (2 at 2.06, 2 at 2.08 and 2 at 2.22 Å)", "H1, H2 and H3": "1 O at 0.98 to 0.99 Å, facing 1 O at 1.71 to 1.75 Å (O–H···O 165 to 177°)", "H4": "1 O at 0.98 Å, facing 1 O at 1.79 Å (O–H···O 167°)", "C": "3 O (1 at 1.27, 1 at 1.29 and 1 at 1.30 Å)", "O1 and O4": "2 H at 0.98 to 0.99 Å (103 to 107° apart) and 2 Li at 2.02 to 2.13 Å (Li–O–Li 93 to 96°)", "O2": "1 C at 1.30 Å, 1 Li at 2.03 Å and 1 Co at 2.08 Å", "O3": "1 C at 1.29 Å and 1 Co at 2.06 Å (C–O–Co 126°)", "O5": "1 C at 1.27 Å, 1 Co at 2.22 Å (C–O–Co 88°) and 1 Li at 2.84 Å"}, "shortest_distances_of_other_pairs_Å": {"Li–C": 2.93, "Li–Li": 2.99, "Li–Co": 3.36}, "lowest_mixture_of_other_formulas": [{"formula": "H2O", "space_group": "R-3", "share_of_atoms": 0.522, "formation_energy_eV_per_atom": -1.085, "structure_is_from": "the Materials Project"}, {"formula": "Li2CO3", "space_group": "C2/c", "share_of_atoms": 0.261, "formation_energy_eV_per_atom": -2.077, "structure_is_from": "the Materials Project"}, {"formula": "CoCO3", "space_group": "R-3c", "share_of_atoms": 0.217, "formation_energy_eV_per_atom": -1.506, "structure_is_from": "the Materials Project"}], "energy_above_that_mixture_meV_per_atom": 9}, "notes_on_the_results": {"notes": ["DFT reaches this structure both by itself and after a learned potential has taken the relaxation's first steps. No distortion of lower symmetry was looked for, except any that an order of spins or orbitals brings, so the crystal may be unstable against one.", "Through its 6 O, Li shares edges with 2 Li and 1 Co, and corners with 2 C. Through its 6 O, Co shares edges with 2 Li and 2 C, and corners with 2 C. Through its 3 O, C shares an edge with 1 Co, and corners with 2 Li and 1 Co.", "No other structure of this formula was found to lie lower.", "Occupations of the d shells' natural orbitals, out of 1 for each spin, with U = 2.3 eV on Co: Co, majority 1.00 × 5 and minority 1.00, 0.99, 0.11 × 2, 0.05.", "The electrons with a U may settle in several states, and this is the lowest that a search found in this cell."]}, "run_times": {"relaxation_and_ground_state": ["The learned potential PET-OMat, first guess at the structure, which DFT may not use (46 atoms): 21 s on 4 vCPUs (AMD EPYC).", "r²SCAN+U+rVV10 single point, 22 runs (spin-polarised): from 7 s (46 atoms, 16 k-points, light settings) to 2.9 min (92 atoms, 60 k-points) on 16 vCPUs, summing to 7.9 min.", "r²SCAN+U+rVV10 single point (46 atoms, 16 k-points, light settings): 17 s on 4 vCPUs (Intel Xeon).", "r²SCAN+U+rVV10 search for the lowest filling of the orbitals, 3 runs (spin-polarised, light settings): from 29 s (92 atoms, 6 k-points) to 1.7 min (46 atoms, 9 k-points) on 16 vCPUs (Intel Xeon), summing to 3.4 min.", "r²SCAN+U+rVV10 relaxation, 2 runs (46 atoms, spin-polarised, 8 steps): 24 s (16 k-points) and 25 s (24 k-points) on 16 vCPUs (Intel Xeon).", "r²SCAN+U+rVV10 single point with band energies, 2 runs (92 atoms, 60 k-points, spin-polarised): 2.0 min (bands at 15 k-points) and 2.7 min (bands at 61 k-points) on 16 vCPUs (Intel Xeon).", "Together these used 4.5 vCPU-hours."]}}